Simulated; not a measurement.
{"formula": "SrSnO3", "space_group": "Pnma", "property": "Seebeck coefficient against doping and temperature", "of": {"carriers": "holes"}, "method": {"name": "Boltzmann equation at a constant relaxation time, on HSE06's bands with spin–orbit coupling, as our own script fitted them to its levels and r²SCAN's", "program": "The DFT code and BoltzTraP2 26.3.1", "known_error": "In our only tests with gaps over 1 eV in r²SCAN, on three oxides and TiCoSb, whose gaps reach 2.2 eV, it fell short of all 14 measured coefficients, typically by a third. Our checks add no k-points between the lines that a note describes, so a value can occasionally be off by several times what they show, above all where many bands cross near an edge, as in a supercell."}, "notes": ["Each mass is that of one parabolic band with as many holes and the same conductivity or Seebeck coefficient.", "The values without an axis are for grains of all orientations side by side.", "While one sign of carrier conducts, the coefficient depends on how the relaxation time changes with energy, and not on its length. The second set of values has scattering in proportion to the density of states, which in doped crystals missed measurements by more, nearly always falling short, and sometimes had the wrong sign.", "Doping only moves the Fermi level in the static crystal's bands, which is crude at 10²¹ per cm³. Phonon drag and polarons are left out, and whether the crystal can be so doped or so heated isn't calculated.", "The remaining notes are on the crystal's structure and ground state.", "The gap in r²SCAN is typically 20 to 30% too narrow, by our tests."], "caution": "Some of these results are doubtful; see the notes after them.", "structure": {"cell": {"a": 5.73, "b": 8.087, "c": 5.721}, "sites": [["Sr", "4c", 0.0268, 0.25, 0.4944], ["Sn", "4a", 0, 0, 0], ["O", "4c", 0.4865, 0.25, 0.5673], ["O", "8d", 0.2178, 0.5354, 0.7174]], "relaxed_in": "r²SCAN", "starting_structure": "a measured one from the Crystallography Open Database"}, "values": {"net_doping_per_cm3": [1e+18, 1e+19, 1e+20, 1e+21], "seebeck_coefficient_microvolt_per_K": {"300 K": [672, 474, 282, 120], "600 K": [773, 574, 377, 190], "900 K": [826, 628, 430, 236]}, "seebeck_coefficient_with_scattering_by_density_of_states_microvolt_per_K": {"300 K": [600, 403, 212, 64], "600 K": [699, 501, 304, 122], "900 K": [756, 558, 360, 168]}, "seebeck_coefficient_by_axis_microvolt_per_K": {"a": {"300 K": [688, 490, 296, 126], "600 K": [778, 580, 382, 191], "900 K": [826, 628, 430, 235]}, "b": {"300 K": [661, 463, 271, 114], "600 K": [772, 574, 378, 195], "900 K": [834, 636, 438, 247]}, "c": {"300 K": [670, 472, 279, 117], "600 K": [768, 569, 372, 185], "900 K": [818, 620, 422, 228]}}, "conductivity_over_relaxation_time_1e18_per_ohm_m_s": {"300 K": [0.014, 0.14, 1.4, 13], "600 K": [0.012, 0.12, 1.2, 11], "900 K": [0.009, 0.09, 0.9, 8.4]}, "conductivity_over_relaxation_time_by_axis_1e18_per_ohm_m_s": {"a": {"300 K": [0.013, 0.13, 1.3, 13], "600 K": [0.012, 0.12, 1.2, 11], "900 K": [0.0091, 0.091, 0.91, 8.5]}, "b": {"300 K": [0.014, 0.14, 1.4, 12], "600 K": [0.011, 0.11, 1.1, 10], "900 K": [0.0089, 0.089, 0.88, 8.3]}, "c": {"300 K": [0.015, 0.15, 1.5, 14], "600 K": [0.012, 0.12, 1.2, 11], "900 K": [0.0092, 0.092, 0.91, 8.4]}}, "fermi_level_below_the_valence_band_top_eV": {"300 K": [-0.13, -0.07, -0.01, 0.08], "600 K": [-0.33, -0.21, -0.09, 0.04], "900 K": [-0.56, -0.39, -0.21, -0.02]}, "conductivity_mass_in_electron_masses": {"300 K": [2.0, 2.0, 2.0, 2.2], "600 K": [2.4, 2.4, 2.4, 2.6], "900 K": [3.1, 3.1, 3.1, 3.4]}, "seebeck_mass_in_electron_masses": {"300 K": [4.0, 4.0, 4.1, 4.5], "600 K": [4.3, 4.3, 4.4, 4.4], "900 K": [4.4, 4.4, 4.4, 4.4]}, "highest_power_factor_over_relaxation_time_1e10_W_per_m_K2_s": {"300 K": 19, "600 K": 39, "900 K": 47}, "doping_at_that_power_factor_per_cm3": {"300 K": 9e+20, "600 K": 1e+21, "900 K": 1e+21}, "seebeck_coefficient_at_that_power_factor_microvolt_per_K": {"300 K": 126, "600 K": 190, "900 K": 236}, "gap_of_these_bands_eV": 3.54}, "ground_state": {"method": "r²SCAN", "program": "dft", "energy_above_hull_meV_per_atom": 0, "magnetic_order": "none"}, "notes_on_the_results": {"notes": ["The bands are r²SCAN's, corrected by a fit to HSE06's own levels at 50 k-points. Near the edges the fit misses a point that is left out of it by about 9 meV, on average.", "The bands have a gap of 3.54 eV, against a gap of 2.63 eV in r²SCAN with spin–orbit coupling.", "Within 0.3 eV of their top, the valence bands have maxima at the zone-boundary point k = (0.5, 0, 0.5) (one valley, shared by 2 bands), at Γ (one valley, 0.04 eV lower), at Γ (one valley, 0.19 eV lower) and at Γ (one valley, 0.21 eV lower). Here k is in the reciprocal axes of the conventional cell. Valleys with a barrier of under 15 meV between them count as one. Where two bands cross, the interpolation can make the crossing look like a valley.", "The sums count the calculated bands' states within 1.2 eV of the band edges, with BoltzTraP2's limit on the Fermi function's argument (fd._FD_XMAX) set to 60. For the second set, our script finds the mean squared velocity at each energy in bins of 0.005 meV, on up to eight randomly shifted k-meshes.", "BoltzTraP2 interpolated the bands from 428 k-points that symmetry leaves distinct, and misses further points near the edges by about 2 meV. The crystal's lattice planes lie up to 8.1 Å apart, so each k-point near a band edge was put on a line of 12 across the zone, at right angles to those planes. As a check, the sums were repeated with lines of half as many, and with a Fourier series that is smoother from one line to the next, each time with other random shifts. That changes the given tables of Seebeck coefficients and conductivities by 4% or less, with a coefficient's size taken as at least 86 μV/K and at most 500.", "The highest power factor is sought among the dopings of 10¹⁷ to 10²¹ per cm³ that give the coefficient the carriers' own sign, and leave the Fermi level within 0.5 eV of the gap. At 600 and 900 K it is still rising at one of those limits."]}, "run_times": {"this_property": ["r²SCAN+SOC single point with band energies, 9 runs (20 atoms, 36 k-points): from 14 s (bands at 8 k-points) to 1.9 min (bands at 90 k-points) on 16 vCPUs, summing to 7.0 min.", "Gaussian-process model of a hybrid's correction to the bands, 4 runs: 1 to 2 s each on 4 vCPUs (AMD EPYC), summing to 7 s.", "HSE06+SOC single point with band energies, 4 runs (20 atoms, 18 k-points, light settings): from 81 s (bands at 9 k-points) to 86 s (bands at 12 k-points) on 32 vCPUs (AMD EPYC), summing to 5.6 min.", "BoltzTraP2, band interpolation and Boltzmann transport, 3 runs (20 atoms, 19 bands): from 35 s (268 irreducible k-points) to 39 s (428 irreducible k-points) on 4 vCPUs (AMD EPYC), summing to 1.8 min.", "BoltzTraP2, band interpolation and search for valleys (20 atoms, 19 bands, 162 irreducible k-points): 4 s on 4 vCPUs (AMD EPYC).", "Together these used 5.0 vCPU-hours."]}}